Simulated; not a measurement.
{"conductor": "MoSi2 (C11b)", "boundary": "(211) twin boundary", "disorientation_deg": 42, "series": ["The resistance of grain boundaries in MoSi2 (C11b): twins by 180° about the boundary's normal", "The resistance of the (211) twin boundary in C11b conductors"], "method": "Landauer transmission at zero bias between two semi-infinite perfect crystals, from plane-wave PAW DFT in our DFT code, in r²SCAN, PBEsol and LAK (the meta-GGA of Lebeda, Aschebrock and Kümmel), all on one structure. The junction's potential comes from a slab of 145 atoms, with about 25 Å or more of each crystal, k-points that span 38 Å or more, a Gaussian smearing of 0.1 eV and no search for lower electronic states. The program then solved that slab again with Fermi–Dirac occupations at 300 K, on k-points that it chose for an error of 1% in the resistance (534 inequivalent ones in r²SCAN, where the table of runs counts the first run's). Each crystal's potential comes from a bulk run of its own. The plane waves fade out smoothly around 450 eV in r²SCAN, 300 eV in PBEsol and 570 eV in LAK. The conductance per area, G, is averaged over the electrons' energies at 300 K, with the atoms at rest, and is summed over 1,520 inequivalent k-points in r²SCAN, which the program refined. With G₁ and G₂ the perfect crystals' ballistic conductances, the specific resistance is 1/G − (1/G₁ + 1/G₂)/2, a formula that takes the arriving electrons' directions to be randomised. 1 fΩ m² is 10⁻¹⁵ Ω m².", "structure_found_by": "The clean boundary is flat, ordered and at 0 K. 886 trials on interatomic potentials, ranked by the learned potential PET-MAD, proposed its forms, at the crystal's own composition. r²SCAN relaxed the best in a periodic bicrystal, whose boundaries are about 13 Å apart, and this is the lowest that ended soundly, or the simplest that ties with it. It was then set between two perfect crystals at r²SCAN's lattice, which were held at the offset of that bicrystal's grains, and r²SCAN relaxed the 19 Å between them again, in a slab with about 7 Å or more of each.", "tests": "On 15 ordered grain boundaries in 11 conductors, 25 Å of each crystal in the slab changed the resistance by at most 0.5%. Relaxing a region about 10 Å thicker around each of those boundaries changed its resistance by at most 2%. As a second code, SIESTA with TBtrans repeated 200 of our smaller ordered boundaries in PBEsol, on the same structures and by the same formula. Of those, 95 had a guest, and 183 were drawn at random. It gave no result on 2 more. Our DFT code's whole resistance differed from SIESTA's by a median 1.3%, and by at most 20%.", "lab_check": "We found no usable measurement of the resistance of a boundary or fault in such a compound. On elemental metals' clean boundaries this method missed its lab check, as in earlier studies, since real polycrystals resisted up to several times as much.", "doubts": ["Some of these results are doubtful; see the notes after them."], "results": {"r²SCAN": {"specific_resistance_fOhm_m2": 8.96, "conductance_per_fOhm_m2": 0.05728, "perfect_crystal's_ballistic_conductance_per_fOhm_m2": 0.118, "percent_of_channels_reflected": 51.3, "program's_estimate_of_the_k_sum's_error_in_the_conductance_percent": 0.6}, "PBEsol": {"specific_resistance_fOhm_m2": 9.53, "conductance_per_fOhm_m2": 0.05771, "perfect_crystal's_ballistic_conductance_per_fOhm_m2": 0.128, "percent_of_channels_reflected": 55.0, "program's_estimate_of_the_k_sum's_error_in_the_conductance_percent": 0.6}, "LAK": {"specific_resistance_fOhm_m2": 9.02, "conductance_per_fOhm_m2": 0.05441, "perfect_crystal's_ballistic_conductance_per_fOhm_m2": 0.107, "percent_of_channels_reflected": 49.1, "program's_estimate_of_the_k_sum's_error_in_the_conductance_percent": 0.6}}, "range_across_methods_as_percent_of_their_mean": 6.2, "resistivity_that_one_such_boundary_across_a_line_every_10_nm_would_add_uOhm_cm": {"r²SCAN": 89.6, "PBEsol": 95.3, "LAK": 90.2}, "copper_calculated_likewise": {"boundary": "Σ5 (210)[001] symmetric tilt boundary", "specific_resistance_fOhm_m2": {"r²SCAN": 0.142, "PBEsol": 0.14, "LAK": 0.146}, "this_boundary's_over_that": {"r²SCAN": 63, "PBEsol": 68, "LAK": 62}}, "the_boundary": {"about": "In r²SCAN, for the clean boundary in the periodic bicrystal. A bond joins unlike atoms within 3.28 Å. An atom is disturbed if its neighbours lie, as a root mean square, over a tenth of the shortest bond from their places in either grain.", "lattice_constants_A": [3.202, 3.202, 7.818], "energy_J_m2": 1.551, "excess_volume_A3_per_A2": 0.22, "repeat's_area_A2": 28.5, "the_boundary's_plane_is": "a mirror", "disturbed_atoms_per_nm2": 31.6, "net_bonds_missing_per_nm2": 7.0, "shortest_distances_A": {"bicrystal": {"Mo–Mo": 3.13, "Mo–Si": 2.45, "Si–Si": 2.41}, "bulk": {"Mo–Mo": 3.2, "Mo–Si": 2.6, "Si–Si": 2.58}}}, "its_electrons": {"method": "r²SCAN", "percent_reflected_at_0.15_eV_below_the_Fermi_level_at_it_and_0.15_eV_above": [43, 51, 64], "least_and_most_Bader_charge_e": {"between_the_crystals": {"Si": [-0.14, -0.04], "Mo": [0.15, 0.23]}, "in_the_lower_crystal": {"Mo": 0.15, "Si": -0.08}}}, "structure": {"repeat_in_the_plane_A": [[5.0116, -3.9741, 0.0], [2.1478, 3.9741, 0.0]], "lower_crystal": {"fills_the_heights_below_A": 3.631, "vectors_A": [[-2.1478, -3.9741, 0.0], [5.0116, -3.9741, 0.0], [-2.8638, 0.258, 1.4085]], "atoms_A": [["Mo", 5.012, -0.129, 5.743], ["Si", 5.012, -2.708, 6.216], ["Si", 5.012, -5.241, 6.68]]}, "atoms_between_A": [["Si", 5.725, -1.784, 3.859], ["Mo", 0.714, -0.388, 4.334], ["Si", 2.864, 1.008, 4.803], ["Si", 2.861, -1.528, 5.272], ["Mo", 5.011, -0.133, 5.744], ["Si", 5.01, -2.711, 6.213], ["Si", 2.148, 2.703, 6.679], ["Mo", 2.145, 0.124, 7.143], ["Si", 4.284, 1.519, 7.645], ["Si", 4.302, -1.018, 8.064], ["Mo", 6.441, 0.391, 8.564], ["Si", 1.423, 1.786, 9.051], ["Si", 1.455, -0.741, 9.469], ["Mo", 3.588, 0.651, 9.952], ["Si", 3.545, -1.922, 10.448], ["Si", 5.718, -0.48, 10.905], ["Mo", 0.7, 0.892, 11.33], ["Si", 2.889, 2.281, 11.667], ["Si", 4.741, -1.411, 12.895], ["Si", 2.535, -0.126, 12.895], ["Mo", 4.93, 1.083, 12.895], ["Si", 2.889, 2.281, 14.124], ["Mo", 0.7, 0.892, 14.46], ["Si", 5.718, -0.48, 14.886], ["Si", 3.545, -1.922, 15.342], ["Mo", 3.588, 0.651, 15.839], ["Si", 1.455, -0.741, 16.322], ["Si", 1.423, 1.786, 16.74], ["Mo", 6.441, 0.391, 17.226], ["Si", 4.302, -1.018, 17.727], ["Si", 4.284, 1.519, 18.145], ["Mo", 2.145, 0.124, 18.647], ["Si", 2.148, 2.703, 19.112], ["Si", 5.01, -2.711, 19.577], ["Mo", 5.011, -0.133, 20.047], ["Si", 2.861, -1.528, 20.518], ["Si", 2.864, 1.008, 20.987], ["Mo", 0.714, -0.388, 21.457], ["Si", 5.725, -1.784, 21.932]], "upper_crystal": {"fills_the_heights_above_A": 22.16, "vectors_A": [[2.1478, 3.9741, 0.0], [-5.0116, 3.9741, 0.0], [2.8638, -0.258, 1.4085]], "atoms_A": [["Mo", 2.148, 0.129, 18.639], ["Si", 2.148, 2.708, 19.111], ["Si", 2.148, 5.241, 19.575]]}}, "notes_on_the_results": {"doubts": ["In r²SCAN, PBEsol and LAK: a crystal has few channels. "]}, "run_times": ["r²SCAN relaxation between two leads, in our DFT code (69 atoms): 13 s on one H200.", "r²SCAN transmission in our DFT code (145 atoms): 614 s on one H200.", "PBEsol transmission in our DFT code (145 atoms): 242 s on one H200.", "LAK transmission in our DFT code (145 atoms): 1,840 s on one H200."]}